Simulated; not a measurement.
{"formula": "Ca2CrN3", "space_group": "P-1", "property": "Seebeck coefficient against doping and temperature", "of": {"carriers": "electrons"}, "method": {"name": "Boltzmann equation at a constant relaxation time, on r²SCAN's bands with spin–orbit coupling", "program": "The DFT code and BoltzTraP2 26.3.1"}, "notes": ["BoltzTraP2 interpolated the bands from 409 k-points that symmetry leaves distinct, and misses further points near the edges by about 1 meV.", "Each mass is that of one parabolic band with as many electrons and the same conductivity or Seebeck coefficient. Those are of the electrons alone, and count the undoped crystal's own among them.", "The values without an axis are for grains of all orientations side by side. In so low a symmetry the axes are the conductivity's principal ones, which are found anew at each doping and temperature.", "While one sign of carrier conducts, the coefficient depends on how the relaxation time changes with energy, and not on its length. The second set of values has scattering in proportion to the density of states, which in doped crystals missed measurements by more, nearly always falling short, and sometimes had the wrong sign.", "The highest power factor is sought among the dopings of 10¹⁷ to 10²¹ per cm³ that give the coefficient the carriers' own sign, and leave the Fermi level within 0.5 eV of the gap.", "Doping only moves the Fermi level in the static crystal's bands, which is crude at 10²¹ per cm³. Phonon drag and polarons are left out, and whether the crystal can be so doped or so heated isn't calculated."], "caution": "Some of these results are doubtful; see the notes after them.", "values": {"net_doping_per_cm3": [1e+18, 1e+19, 1e+20, 1e+21], "seebeck_coefficient_microvolt_per_K": {"300 K": [-636, -438, -246, -84], "600 K": [-720, -523, -326, -140], "900 K": [-434, -546, -366, -173]}, "seebeck_coefficient_with_scattering_by_density_of_states_microvolt_per_K": {"300 K": [-575, -378, -194, -60], "600 K": [-671, -474, -278, -98], "900 K": [-512, -508, -321, -129]}, "seebeck_coefficient_by_axis_microvolt_per_K": {"best conducting": {"300 K": [-639, -441, -249, -85], "600 K": [-722, -524, -327, -140], "900 K": [-553, -553, -365, -170]}, "second": {"300 K": [-637, -439, -246, -79], "600 K": [-713, -516, -319, -130], "900 K": [-280, -528, -357, -164]}, "third": {"300 K": [-623, -426, -235, -92], "600 K": [-727, -532, -336, -160], "900 K": [-313, -548, -386, -195]}}, "conductivity_over_relaxation_time_1e18_per_ohm_m_s": {"300 K": [0.016, 0.16, 1.6, 14], "600 K": [0.014, 0.14, 1.4, 12], "900 K": [0.033, 0.12, 1.2, 10]}, "conductivity_over_relaxation_time_by_axis_1e18_per_ohm_m_s": {"best conducting": {"300 K": [0.028, 0.28, 2.8, 25], "600 K": [0.025, 0.25, 2.4, 22], "900 K": [0.053, 0.22, 2.1, 19]}, "second": {"300 K": [0.013, 0.13, 1.3, 11], "600 K": [0.011, 0.11, 1.1, 9.5], "900 K": [0.028, 0.093, 0.88, 7.8]}, "third": {"300 K": [0.0068, 0.067, 0.64, 5.2], "600 K": [0.0057, 0.057, 0.56, 5.2], "900 K": [0.017, 0.054, 0.51, 4.8]}}, "undoped_seebeck_coefficient_microvolt_per_K": {"600 K": -377, "900 K": -317}, "undoped_seebeck_coefficient_with_scattering_by_density_of_states_microvolt_per_K": {"600 K": -603, "900 K": -452}, "undoped_seebeck_coefficient_by_axis_microvolt_per_K": {"best conducting": {"600 K": -635, "900 K": -485}, "second": {"600 K": -107, "900 K": -107}, "third": {"600 K": -133, "900 K": -195}}, "undoped_conductivity_over_relaxation_time_1e18_per_ohm_m_s": {"600 K": 0.00067, "900 K": 0.028}, "undoped_conductivity_over_relaxation_time_by_axis_1e18_per_ohm_m_s": {"best conducting": {"600 K": 0.001, "900 K": 0.043}, "second": {"600 K": 0.00064, "900 K": 0.026}, "third": {"600 K": 0.00037, "900 K": 0.015}}, "undoped_carriers_of_each_sign_per_cm3": {"600 K": 3.4e+16, "900 K": 1.8e+18}, "fermi_level_above_the_conduction_band_bottom_eV": {"300 K": [-0.13, -0.07, 0.0, 0.11], "600 K": [-0.31, -0.19, -0.07, 0.08], "900 K": [-0.45, -0.34, -0.16, 0.05]}, "conductivity_mass_in_electron_masses": {"300 K": [1.8, 1.8, 1.8, 2.1], "600 K": [2.0, 2.0, 2.1, 2.3], "900 K": [2.4, 2.4, 2.5, 2.7]}, "seebeck_mass_in_electron_masses": {"300 K": [3.0, 3.0, 3.1, 3.0], "600 K": [2.9, 2.9, 2.9, 2.8], "900 K": [2.7, 2.7, 2.7, 2.5]}, "highest_power_factor_over_relaxation_time_1e10_W_per_m_K2_s": {"300 K": 12, "600 K": 25, "900 K": 31}, "doping_at_that_power_factor_per_cm3": {"300 K": 4e+20, "600 K": 7e+20, "900 K": 9e+20}, "seebeck_coefficient_at_that_power_factor_microvolt_per_K": {"300 K": -151, "600 K": -166, "900 K": -182}, "gap_of_these_bands_eV": 1.01}, "structure": {"cell": {"a": 5.528, "b": 5.698, "c": 6.299, "alpha": 72.66, "beta": 67.87, "gamma": 63.8}, "sites": [["Ca", "2i", 0.0882, 0.186, 0.1749], ["Ca", "2i", 0.3435, 0.5523, 0.3011], ["Cr", "2i", 0.3546, 0.0592, 0.6885], ["N", "2i", 0.1083, 0.3659, 0.7455], ["N", "2i", 0.3094, 0.9001, 0.4921], ["N", "2i", 0.406, 0.8289, 0.9248]], "relaxed_in": "r²SCAN", "starting_structure": "a measured one from the Crystallography Open Database"}, "ground_state": {"method": "r²SCAN", "program": "dft", "energy_above_hull_meV_per_atom": 0, "magnetic_order": "none"}, "notes_on_the_results": {"notes": ["The undoped crystal's own electrons and holes change the coefficient by 10 μV/K or more up to 10¹⁹ per cm³ at 900 K, and the second set's often at heavier doping and lower temperature too. Those values hang on the gap, and on giving electrons and holes the same relaxation time. r²SCAN usually makes a gap too narrow. HSE06 gives these bands a gap of 2.04 eV.", "The bands have a gap of 1.01 eV, against a gap of 1.02 eV without spin–orbit coupling.", "Within 0.3 eV of their bottom, the conduction bands have minima at a point near k = (0.07, −0.21, 0.19) (2 valleys). Here k is in the reciprocal axes of the conventional cell. Valleys with a barrier of under 15 meV between them count as one.", "The undoped values hang on the gap, and the coefficient above all on the assumption that electrons and holes have the same relaxation time. At 600 K they hold only for a perfect crystal, since a real one's defects can outnumber so few carriers. At 300 K the gap is too wide for the sums to give them.", "The remaining notes are on the crystal's structure and ground state.", "At its size, the gap in r²SCAN is typically 20 to 40% too narrow, by our tests, and can be under half the real one."], "on_the_method": {"known_error": "In our only tests with gaps over 1 eV in r²SCAN, on three oxides and TiCoSb, whose gaps reach 2.2 eV, it fell short of all 14 measured coefficients, typically by a third."}}, "run_times": {"this_property": ["r²SCAN+SOC single point with band energies, 2 runs (12 atoms, 60 k-points): 26 s (bands at 141 k-points) and 67 s (bands at 308 k-points) on 16 vCPUs (AMD EPYC).", "BoltzTraP2, band interpolation and Boltzmann transport (12 atoms, 7 bands, 409 irreducible k-points): 4 s on 4 vCPUs (Intel Xeon).", "BoltzTraP2, band interpolation and search for valleys (12 atoms, 7 bands, 409 irreducible k-points): 2 s on 4 vCPUs (Intel Xeon).", "Together these used 25 vCPU-minutes."]}}